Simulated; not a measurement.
{"material": "amorphous SiO₂/largely crystalline HfO₂ with an oxide layer of 75% Sr and 25% In", "family": "dipole layers between amorphous silica and largely crystalline hafnia", "design": {"dopant": "Sr", "codopant": "In", "share": 25}, "added_cations_1e14_per_cm2": {"In": 1.81, "Sr": 5.44}, "method": "Learned potentials made this structure. NEP89 quenched the two films, and PET-MAD relaxed them, and then, with every mass set to 25 u, melted the middle of the stack at 5000 K, held it at 3200 K for 4.5 ps, cooled it to 1400 K in 9 ps and then to 100 K, and relaxed it. r²SCAN at 500 eV (PAW, Γ point, dipole correction) then relaxed it for up to 12 steps, towards 0.12 eV/Å. Atoms tagged 0 stayed where the potentials put them, and those tagged 2 moved as one body. The undoped stacks' and crystalline oxides' values were calculated beforehand in the DFT code, with the same PAW files. A threshold shift is the vacuum step of a blank, which is the same stack with a layer of HfO₂, less this stack's.", "check_against_measurements": "This method missed its check: for six elements, differences between mean shifts were 0.32 V off, where 0.25 was allowed and predicting no change gives 0.44. That supports a large change's direction, and not its size. The other quantities are unchecked. No measured shift was compared for In. Measured with Sr alone, in other stacks: the most negative of five caps of unknown dose (Kirsch et al., Applied Physics Letters, 2008), whose shifts were 0.25 to 0.6 V in size (Sivasubramani et al., VLSI Symposium 2007).", "limits": "There is no silicon channel, gate metal or fixed charge, and the layer was put at the interface by hand. The potentials have no explicit long-range electrostatics. PET-MAD's energies favour large dipoles more than r²SCAN's do, so it probably exaggerates differences between layers. The slab's free faces can set its gap. The melt's height is fixed by an assumed volume for each oxide, which the added thickness mostly repeats.", "note": "This is one small glass. Its step scatters from glass to glass by 0.6 to 1.2 V, depending on the layer, so only the mean of many is a prediction. A state's shares are as the DFT code divides it among the atoms, and another division would give other shares.", "zero_of_the_shifts": "The blank only adds HfO₂ to HfO₂, which should shift nothing, yet its vacuum step lies 0.26 ± 0.05 V from that of the stack with no layer, for an unknown cause. So the zero of these shifts is unsure by about that much, and those from the blank were mostly more negative than the measured ones.", "threshold_shift_of_all_cells_V": {"mean": -1.067, "standard_error": 0.08, "cells": 127, "mean_from_the_stack_with_no_layer": -0.805}, "r2SCAN": {"vacuum_step_hafnia_less_silica_eV": -0.152, "slab_gap_eV": 3.495, "highest_filled_state_shares": {"Si": 0.0, "O": 0.95, "Hf": 0.04, "Sr": 0.0, "In": 0.0}, "lowest_empty_state_shares": {"Si": 0.04, "O": 0.56, "Hf": 0.05, "Sr": 0.03, "In": 0.31}, "threshold_shift_V": -1.99, "largest_force_left_eV_per_angstrom": 0.095, "dopants": {"In": {"effective_coordination_number": 3.98, "oxygen_bond_angstrom": 2.056, "share_of_its_oxygens_on_Si": 0.5, "share_of_its_oxygens_on_Hf": 0.5}, "Sr": {"effective_coordination_number": 5.39, "oxygen_bond_angstrom": 2.567, "share_of_its_oxygens_on_Si": 0.56, "share_of_its_oxygens_on_Hf": 0.5}}, "Si_O_Si_bridges": 41, "oxygens_on_one_Si": 14, "O_O_bonds": 0}, "structure_from_the_learned_potentials": {"cell_angstrom": [10.5, 10.5, 29.0], "elements": "Si Si O O O Si O Si Si O O Si O O Si O O O O O O Si O O Si Si Si Si O O O Si O O O O Si O Si O O O O O Si O O O Si O O Si O Si O O Si O O O Si O Si O O O O O Si O Si O Hf O Hf O O O O O O O O O Hf Hf Hf Hf O O O O O O O Hf Hf Hf O O O O O Hf Hf O O O O Hf O Hf O O O Hf O Hf Hf O Hf O O Hf O O O O Hf Hf Hf O Hf O O O O O Hf O Hf O O O O O O O O Sr In Sr Sr O O Sr O O Sr In Sr", "tags": "11010011101110000100101101000010011000100000001101111100010111110011101111111111112121212122211211222122222122221212212212121221212111212111122211111111111111111", "positions_angstrom": [[9.732, 7.954, 12.912], [5.829, 7.585, 9.49], [6.332, 1.3, 5.151], [9.047, 4.848, 11.192], [5.314, 8.679, 8.358], [4.929, 1.329, 6.005], [4.88, 2.213, 11.03], [0.805, 1.682, 9.996], [0.299, 0.182, 16.606], [9.841, 3.925, 6.878], [7.838, 2.453, 11.049], [8.747, 1.363, 11.821], [9.807, 3.677, 13.47], [1.359, 10.039, 5.398], [8.41, 9.022, 7.345], [3.289, 8.158, 5.578], [5.456, 6.79, 6.374], [0.669, 8.719, 13.158], [3.045, 9.826, 7.591], [9.927, 9.384, 6.916], [4.554, 6.7, 9.962], [8.284, 3.799, 7.34], [2.301, 2.06, 10.623], [1.338, 3.475, 15.614], [10.483, 0.13, 6.043], [5.028, 3.276, 14.938], [7.74, 1.018, 5.925], [6.879, 6.454, 7.069], [4.402, 2.863, 6.085], [0.426, 1.409, 6.913], [3.392, 0.381, 12.33], [3.821, 6.833, 6.357], [3.861, 0.31, 5.314], [4.424, 4.752, 15.122], [8.532, 8.438, 13.827], [8.003, 7.577, 6.74], [0.567, 2.962, 7.304], [3.082, 6.84, 7.835], [2.491, 5.446, 11.644], [7.867, 2.301, 6.912], [8.279, 9.181, 8.937], [9.19, 0.723, 5.172], [6.716, 6.516, 8.688], [3.444, 5.372, 5.731], [4.472, 10.071, 8.364], [1.948, 3.514, 6.73], [10.303, 1.714, 11.363], [4.043, 10.5, 9.867], [2.856, 9.693, 5.96], [0.8, 0.171, 9.557], [1.182, 4.602, 12.087], [3.517, 5.837, 9.015], [6.671, 8.275, 10.698], [10.079, 4.85, 12.474], [8.104, 3.951, 8.932], [0.556, 2.949, 8.922], [3.469, 4.04, 6.68], [4.028, 5.423, 18.044], [7.447, 10.14, 6.707], [2.602, 6.899, 12.315], [5.165, 3.64, 11.798], [1.362, 0.693, 15.495], [7.856, 3.97, 10.527], [6.349, 4.454, 11.024], [3.98, 4.497, 8.185], [5.157, 0.792, 7.538], [2.281, 5.636, 10.021], [8.074, 10.478, 11.192], [3.621, 1.169, 10.968], [7.414, 4.981, 6.644], [8.148, 9.022, 10.535], [9.374, 8.226, 11.281], [7.539, 8.881, 19.175], [1.519, 3.86, 18.069], [10.264, 1.199, 19.627], [5.434, 5.489, 20.105], [1.099, 10.277, 19.673], [0.503, 9.192, 17.25], [9.43, 8.383, 20.117], [2.478, 8.145, 20.088], [7.705, 6.671, 19.143], [7.548, 4.314, 18.165], [2.365, 9.588, 23.84], [4.232, 7.94, 17.798], [2.363, 2.904, 22.315], [2.487, 2.137, 16.769], [5.863, 8.153, 22.32], [0.638, 8.367, 19.113], [4.113, 6.75, 21.834], [5.771, 8.254, 20.179], [9.365, 9.585, 23.845], [7.613, 9.272, 22.028], [2.363, 1.528, 23.787], [9.268, 0.416, 16.089], [5.907, 3.087, 20.166], [4.115, 0.239, 23.412], [4.737, 9.539, 16.67], [7.252, 4.921, 20.021], [2.364, 6.779, 23.79], [0.614, 9.272, 22.025], [0.616, 6.751, 21.834], [8.594, 0.286, 19.214], [0.613, 4.022, 22.022], [5.864, 2.905, 22.315], [7.615, 0.238, 23.413], [2.361, 4.337, 23.841], [7.612, 6.752, 21.834], [9.434, 5.292, 16.202], [4.112, 1.501, 21.831], [7.614, 5.488, 23.414], [0.616, 1.5, 21.829], [9.364, 2.904, 22.314], [8.201, 8.238, 17.31], [5.865, 4.333, 23.844], [0.523, 1.416, 17.73], [4.113, 5.488, 23.416], [7.615, 1.5, 21.83], [4.127, 6.981, 19.6], [0.614, 5.488, 23.413], [9.364, 6.775, 23.788], [0.958, 4.619, 19.82], [4.114, 4.022, 22.027], [0.477, 6.225, 18.57], [9.364, 8.154, 22.319], [4.047, 2.569, 18.075], [4.117, 9.275, 22.023], [9.364, 1.524, 23.783], [2.7, 5.438, 20.167], [2.365, 8.155, 22.318], [4.042, 3.913, 19.538], [0.615, 0.239, 23.411], [3.967, 8.204, 15.169], [0.859, 5.129, 16.623], [6.167, 10.07, 15.319], [5.863, 9.582, 23.849], [6.096, 10.007, 18.149], [9.364, 4.335, 23.842], [2.318, 2.904, 20.256], [4.298, 6.353, 16.289], [9.696, 3.198, 20.127], [7.901, 6.128, 17.202], [5.865, 1.522, 23.782], [7.614, 4.022, 22.025], [5.861, 6.774, 23.79], [5.521, 3.149, 13.309], [3.802, 4.509, 11.867], [10.033, 6.366, 13.073], [2.095, 6.413, 15.755], [3.347, 0.247, 17.24], [6.603, 1.937, 18.073], [2.213, 7.782, 14.193], [5.912, 0.57, 13.212], [1.704, 8.912, 10.769], [6.337, 2.823, 15.74], [3.778, 2.223, 15.117], [1.545, 2.197, 13.496], [8.387, 1.243, 13.358], [6.279, 6.514, 16.229], [3.52, 0.159, 19.756], [8.059, 9.353, 15.572], [8.733, 2.784, 15.265]]}, "structure_after_r2SCAN": {"cell_angstrom": [10.5, 10.5, 29.0], "elements": "Si Si O O O Si O Si Si O O Si O O Si O O O O O O Si O O Si Si Si Si O O O Si O O O O Si O Si O O O O O Si O O O Si O O Si O Si O O Si O O O Si O Si O O O O O Si O Si O Hf O Hf O O O O O O O O O Hf Hf Hf Hf O O O O O O O Hf Hf Hf O O O O O Hf Hf O O O O Hf O Hf O O O Hf O Hf Hf O Hf O O Hf O O O O Hf Hf Hf O Hf O O O O O Hf O Hf O O O O O O O O Sr In Sr Sr O O Sr O O Sr In Sr", "tags": "11010011101110000100101101000010011000100000001101111100010111110011101111111111112121212122211211222122222122221212212212121221212111212111122211111111111111111", "positions_angstrom": [[9.676, 7.982, 12.874], [5.817, 7.579, 9.49], [6.332, 1.3, 5.151], [8.984, 4.942, 11.144], [5.314, 8.679, 8.358], [4.929, 1.329, 6.005], [4.836, 2.237, 10.973], [0.785, 1.669, 9.976], [0.212, 0.184, 16.478], [9.841, 3.925, 6.878], [7.825, 2.507, 11.07], [8.716, 1.38, 11.806], [9.7, 3.685, 13.363], [1.359, 10.039, 5.398], [8.41, 9.022, 7.345], [3.289, 8.158, 5.578], [5.456, 6.79, 6.374], [0.603, 8.761, 13.113], [3.045, 9.826, 7.591], [9.927, 9.384, 6.916], [4.541, 6.697, 9.955], [8.284, 3.799, 7.34], [2.273, 2.054, 10.604], [1.242, 3.494, 15.477], [10.483, 0.13, 6.043], [4.938, 3.266, 14.847], [7.74, 1.018, 5.925], [6.879, 6.454, 7.069], [4.402, 2.863, 6.085], [0.426, 1.409, 6.913], [3.361, 0.367, 12.292], [3.821, 6.833, 6.357], [3.861, 0.31, 5.314], [4.354, 4.746, 15.032], [8.46, 8.458, 13.763], [8.003, 7.577, 6.74], [0.567, 2.962, 7.304], [3.082, 6.84, 7.835], [2.429, 5.462, 11.61], [7.867, 2.301, 6.912], [8.279, 9.181, 8.937], [9.19, 0.723, 5.172], [6.716, 6.516, 8.688], [3.444, 5.372, 5.731], [4.472, 10.071, 8.364], [1.948, 3.514, 6.73], [10.271, 1.689, 11.321], [4.043, 10.503, 9.856], [2.856, 9.693, 5.96], [0.806, 0.168, 9.508], [1.114, 4.626, 12.04], [3.503, 5.836, 9.014], [6.646, 8.284, 10.694], [10.015, 4.893, 12.426], [8.104, 3.951, 8.932], [0.556, 2.949, 8.922], [3.469, 4.04, 6.68], [3.917, 5.416, 17.909], [7.447, 10.14, 6.707], [2.529, 6.916, 12.272], [5.111, 3.667, 11.737], [1.262, 0.691, 15.355], [7.817, 4.01, 10.517], [6.294, 4.477, 10.956], [3.98, 4.497, 8.185], [5.157, 0.792, 7.538], [2.243, 5.644, 9.983], [8.02, 10.519, 11.141], [3.597, 1.172, 10.944], [7.414, 4.981, 6.644], [8.11, 9.047, 10.529], [9.344, 8.254, 11.246], [7.418, 8.852, 19.081], [1.402, 3.851, 17.924], [10.187, 1.18, 19.507], [5.305, 5.45, 19.971], [1.001, 10.238, 19.52], [0.412, 9.178, 17.082], [9.313, 8.341, 19.976], [2.334, 8.092, 19.934], [7.558, 6.662, 19.02], [7.448, 4.316, 18.02], [2.22, 9.538, 23.686], [4.129, 7.942, 17.676], [2.218, 2.854, 22.16], [2.38, 2.154, 16.659], [5.717, 8.103, 22.166], [0.513, 8.352, 18.963], [3.968, 6.7, 21.68], [5.62, 8.23, 20.041], [9.219, 9.534, 23.691], [7.468, 9.222, 21.873], [2.217, 1.478, 23.633], [9.172, 0.454, 16.02], [5.773, 3.047, 20.019], [3.97, 0.189, 23.258], [4.639, 9.544, 16.56], [7.128, 4.903, 19.881], [2.218, 6.729, 23.636], [0.468, 9.222, 21.87], [0.471, 6.701, 21.679], [8.526, 0.26, 19.101], [0.468, 3.972, 21.868], [5.718, 2.855, 22.16], [7.469, 0.188, 23.259], [2.216, 4.287, 23.687], [7.467, 6.702, 21.68], [9.342, 5.28, 16.064], [3.967, 1.451, 21.676], [7.469, 5.438, 23.259], [0.471, 1.45, 21.675], [9.218, 2.854, 22.16], [8.127, 8.236, 17.223], [5.72, 4.283, 23.69], [0.466, 1.401, 17.608], [3.968, 5.438, 23.261], [7.47, 1.45, 21.676], [3.996, 6.94, 19.46], [0.469, 5.438, 23.258], [9.219, 6.725, 23.633], [0.823, 4.595, 19.678], [3.969, 3.972, 21.872], [0.348, 6.212, 18.422], [9.218, 8.104, 22.164], [3.949, 2.588, 17.9], [3.972, 9.224, 21.869], [9.218, 1.474, 23.629], [2.568, 5.398, 20.015], [2.22, 8.105, 22.163], [3.914, 3.881, 19.401], [0.469, 0.189, 23.256], [3.915, 8.214, 15.054], [0.764, 5.14, 16.496], [6.088, 10.073, 15.243], [5.718, 9.532, 23.694], [5.986, 9.998, 18.057], [9.219, 4.285, 23.688], [2.17, 2.87, 20.096], [4.22, 6.358, 16.176], [9.563, 3.178, 19.965], [7.821, 6.135, 17.086], [5.72, 1.472, 23.628], [7.469, 3.972, 21.87], [5.716, 6.724, 23.635], [5.484, 3.181, 13.234], [3.743, 4.524, 11.811], [9.995, 6.399, 13.044], [2.023, 6.424, 15.656], [3.247, 0.252, 17.107], [6.525, 1.911, 17.968], [2.132, 7.832, 14.149], [5.875, 0.618, 13.193], [1.683, 8.93, 10.788], [6.239, 2.768, 15.634], [3.674, 2.228, 14.971], [1.467, 2.219, 13.414], [8.36, 1.225, 13.337], [6.203, 6.52, 16.113], [3.457, 0.058, 19.617], [7.979, 9.379, 15.512], [8.662, 2.829, 15.216]]}, "run_times": ["melt and quench of 2 cells with the learned potential PET-MAD, 64 runs (161 atoms): 3,834 to 8,552 s each on 4 vCPUs (AMD EPYC).", "r²SCAN relaxation, 128 runs (161 atoms): 103 to 1,333 s each on 16 vCPUs (AMD EPYC, Intel Xeon).", "HSE06 single point, 4 runs (161 atoms): 414 to 574 s each on 16 vCPUs (AMD EPYC)."]}